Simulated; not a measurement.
{"formula": "Ba2RhPtSn4", "space_group": "Amm2", "property": "plasma frequency and Fermi velocity", "method": {"name": "r²SCAN", "program": "The DFT code and BoltzTraP2 26.3.1", "known_error": "In our tests on 28 metals, its plasma frequencies missed the measured ones by 13% in the median and were mostly too high, most of all in the magnets Fe and FeSn, at 1.7 and 2.6 times the measured."}, "notes": ["BoltzTraP2 interpolated the bands from 430 irreducible k-points. The sums over the Fermi surface are at 300 K, without spin–orbit coupling. The plasma frequency is Drude's, unscreened. All electrons are taken to have one mean free path λ, which isn't calculated. Correlations that make electrons heavier are left out."], "structure": {"cell": {"a": 7.733, "b": 4.412, "c": 12.744}, "sites": [["Ba", "2a", 0, 0, 0], ["Ba", "2b", 0.5, 0, 0.1064], ["Rh", "2a", 0, 0, 0.2701], ["Pt", "2b", 0.5, 0, 0.8345], ["Sn", "4c", 0.1941, 0, 0.7185], ["Sn", "4c", 0.2986, 0, 0.385]], "relaxed_in": "r²SCAN", "starting_structure": "a calculated one from the Open Quantum Materials Database"}, "values": {"plasma_frequency_eV": 4.04, "rms_fermi_velocity_1e5_m_per_s": 6.48, "resistivity_times_mean_free_path_1e-16_ohm_m2": 20.2, "lowest_plasma_frequency_eV": 3.15, "highest_plasma_frequency_eV": 4.56, "resistivity_times_mean_free_path_along_best_axis_1e-16_ohm_m2": 16.4, "resistivity_times_mean_free_path_along_worst_axis_1e-16_ohm_m2": 30.3}, "ground_state": {"method": "r²SCAN", "program": "dft", "energy_above_hull_meV_per_atom": 3, "magnetic_order": "none"}, "notes_on_the_results": {"notes": ["The plasma frequency is 4.56 eV along a, 4.27 along b and 3.15 along c, with a root mean square of 4.04. On their own k-mesh, these sums have 0.40 states per eV and atom at the Fermi level.", "The resistivity times λ is 16.4 × 10⁻¹⁶ Ω m² along a, 18.4 along b and 30.3 along c, with a harmonic mean of 20.2."]}, "run_times": {"this_property": ["r²SCAN single point with band energies (8 atoms, 225 k-points, bands at 83 k-points): 58 s on 4 vCPUs (AMD EPYC).", "r²SCAN single point with band energies, 4 runs (8 atoms, 225 k-points): from 20 s (bands at 320 k-points) to 27 s (bands at 430 k-points) on 16 vCPUs, summing to 89 s.", "BoltzTraP2, band interpolation and Boltzmann transport, 3 runs (8 atoms): from 3 s (5 bands, 83 irreducible k-points) to 5 s (6 bands, 430 irreducible k-points) on 4 vCPUs, summing to 12 s.", "Together these used 28 vCPU-minutes."]}}